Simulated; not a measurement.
{"formula": "Sm2O2(CN2)", "space_group": "P-3m1", "property": "point defect", "of": {"defect": "O vacancy"}, "method": {"name": "HSE06 supercell at one k-point, with the atoms held where r²SCAN left them after a search in PBEsol, and corrected for its size", "program": "VASP 6.6.1, with our DFT code for the band gap and the permittivities, and pydefect 0.10.1 for the correction", "known_error": "Seven anion vacancies' levels were 0.5 eV from measured ones on average."}, "notes": ["Charges from +2 to −4 were calculated, in a supercell of 63 atoms whose images lie 10.6 Å apart. There, at one mean-value k-point, away from Γ, VASP relaxed 19 defect structures with PBEsol, and then, with r²SCAN, the best at each charge that the defect held. A relaxation stops, often at its first step in the second functional, once it is predicted to gain under 4 meV more in the first or 8 meV in the second, and that gain is counted. One that runs out of steps may have up to 50 meV left. The size correction (after Kumagai and Oba) uses a static permittivity of 10.5 to 12.1 by axis.", "Each charge's spin was chosen at a k-point that splits degenerate levels, and in PBEsol unless another came close there, so a higher one may be the true one.", "The remaining notes are on the crystal's structure and ground state.", "Sm is calculated as trivalent, with its 4f electrons held in the core, so their moment and levels are left out. Its PAW file is pslibrary's, regenerated with an added f projector that was set by agreement with VASP.", "Sm's empty 4f level may really lie below the conduction band, and narrow the gap.", "The gap in r²SCAN is usually too narrow, unless a real 4f level lies inside it."], "caution": "Some of these results are doubtful; see the notes after them.", "structure": {"cell": {"a": 3.828, "c": 8.269}, "sites": [["Sm", "2d", "1/3", "2/3", 0.3207], ["C", "1a", 0, 0, 0], ["O", "2d", "1/3", "2/3", 0.6031], ["N", "2c", 0, 0, 0.1485]], "relaxed_in": "r²SCAN", "starting_structure": "a calculated one from the Materials Project"}, "values": {"host_band_gap_eV": 5.05, "stable_charges": [2, 1, 0, -1, -2], "further_charges_may_be_stable": true, "transition_levels": [{"charges": "+2/+1", "above_valence_band_eV": 2.64, "below_conduction_band_eV": 2.41}, {"charges": "+1/0", "above_valence_band_eV": 3.56, "below_conduction_band_eV": 1.49}, {"charges": "0/-1", "above_valence_band_eV": 4.65, "below_conduction_band_eV": 0.4}, {"charges": "-1/-2", "above_valence_band_eV": 4.8, "below_conduction_band_eV": 0.25}]}, "ground_state": {"method": "r²SCAN", "program": "our DFT code", "energy_above_hull_meV_per_atom": 0, "magnetic_order_without_4f_moments": "none"}, "notes_on_the_results": {"notes": ["VASP then ran HSE06 on six of the defect's structures and on the perfect cell, with the atoms held. Those are the states that were stable in r²SCAN or might become so, and the hybrid hasn't tested any other charge. The valence-band top is the perfect cell's highest level, moved by r²SCAN's step from its k-point to the true top, and the gap of 5.0 eV is HSE06's by our DFT code. The 4f electrons of Sm are held in the core, so any band edge, level or trapping that they would bring is left out.", "As the Fermi level rises through the gap, the defect's charge goes from +2 to +1, then 0, then −1, then −2. (+2/+1) lies 2.64 eV above the valence-band top and 2.41 eV below the conduction-band bottom. (+1/0) lies 3.56 eV above the valence-band top and 1.49 eV below the conduction-band bottom. (0/−1) lies 4.65 eV above the valence-band top and 0.40 eV below the conduction-band bottom. (−1/−2) lies 4.80 eV above the valence-band top and 0.25 eV below the conduction-band bottom.", "Counting from the valence-band top, the study from r²SCAN's energies, in the same gap, has (+2/+1) at 2.63 eV; (+1/0) at 3.54 eV; (0/−1) at 4.64 eV; (−1/−2) at 4.79 eV.", "At a charge of +2, its 4 nearest Sm (at first 2.30 to 2.34 Å away) move about 0.2 Å outwards, and its 3 nearest O (at first 2.79 Å away) move about 0.25 Å inwards. At a charge of +1, with one unpaired electron and 83% of the atoms' spin on four Sm, its 4 nearest Sm (at first 2.30 to 2.34 Å away) move about 0.1 Å outwards, and its 3 nearest O (at first 2.79 Å away) move about 0.1 Å inwards. At a charge of 0, its 4 nearest Sm (at first 2.30 to 2.34 Å away) move by under 0.05 Å on average, and its 3 nearest O (at first 2.79 Å away) move about 0.05 Å inwards. At a charge of −1, with one unpaired electron and 58% of the atoms' spin on four Sm, its 4 nearest Sm (at first 2.30 to 2.34 Å away) move by under 0.05 Å on average, and its 3 nearest O (at first 2.79 Å away) move by under 0.05 Å on average. At a charge of −2, with two unpaired electrons and 60% of the atoms' spin on four Sm, its 4 nearest Sm (at first 2.30 to 2.34 Å away) move about 0.1 Å inwards, and its 3 nearest O (at first 2.79 Å away) move about 0.1 Å outwards.", "That near the conduction-band bottom, and at so high a charge, (−1/−2) may not lie in the gap at all, given the error of the correction for the cell's size.", "The study in r²SCAN has these doubts, which the hybrid hasn't tested. With the Fermi level at the conduction-band bottom, N on O's site and a distant vacancy of N together cost 1.3 eV less, so there this vacancy may turn into such a pair.", "In r²SCAN another spin lay about as low at a charge of −2. The hybrid wasn't run with that spin, so such a charge may be more stable than it seems here.", "The charge −1 is stable by only 0.07 eV, which is within this method's error, so it may not be stable at all. HSE06 often makes so wide a gap too narrow, by a few tenths of an eV or, in the widest, by over 2 eV, so levels may lie further from one edge or both than is given, and one just inside the true gap may be missed."]}, "run_times": {"this_property": ["Our DFT code, r²SCAN single point (7 atoms, 108 k-points): 4 s on 4 vCPUs (Intel Xeon).", "Our DFT code, HSE06 single point with band energies (7 atoms, 75 k-points, bands at 2 k-points): 15 s on 16 vCPUs (Intel Xeon).", "Our DFT code, r²SCAN single point with band energies (7 atoms, 243 k-points, bands at 4 k-points): 6 s on 4 vCPUs (Intel Xeon).", "Our DFT code, r²SCAN DFPT Γ-point phonons, permittivity and Born charges with their ground state (7 atoms, 108 k-points, 144-point k-mesh for the field's response in a reduced basis, 400-point k-mesh for the sum of the electric susceptibility): 2.1 min on 4 vCPUs (AMD EPYC).", "pydefect, finite-size charge corrections, 33 runs: 2 to 3 s each on 4 vCPUs, summing to 69 s.", "Its runs, timed or not, include those on the perfect crystal, and the semilocal search for the defect's structures."]}}